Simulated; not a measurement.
{"formula": "Cs3Zr2P5S18", "space_group": "Cc", "property": "effective masses", "method": {"name": "r²SCAN+rVV10 without spin–orbit coupling or phonons, as the bare bands' conductivity masses, averaged over each edge's carriers at 300 K", "program": "The DFT code and BoltzTraP2 26.3.1", "known_error": "We have no test on bands as narrow as its holes', whose masses depend strongly on the functional, and whose real carriers often hop as small polarons, while in our tests the electrons' masses of 12 semiconductors were 8% off HSE06's."}, "notes": ["A carrier's mass is the harmonic mean over directions.", "The distance to the next band is the least at one k-point, among the states within 0.1 eV of the edge.", "A density-of-states mass gives the effective density of states at 300 K, and can lie under the conductivity mass where a band isn't parabolic.", "Values are capped at 50 mₑ. A heavier mass is only rough, and the interpolation's noise can make it far too light.", "Coordinates of k are in the reciprocal axes of the conventional cell.", "The remaining notes are on the crystal's structure and ground state.", "The gap in r²SCAN+rVV10 is typically 20 to 30% too narrow, by our tests."], "structure": {"cell": {"a": 9.337, "b": 9.934, "c": 34.021, "beta": 94.42}, "sites": [["Cs", "4a", 0, 0.0974, 0], ["Cs", "4a", 0.0093, 0.3961, 0.205], ["Cs", "4a", 0.4231, 0.1349, 0.891], ["Zr", "4a", 0.0641, 0.0829, 0.7909], ["Zr", "4a", 0.4548, 0.2948, 0.0997], ["P", "4a", 0.0303, 0.2432, 0.8752], ["P", "4a", 0.0373, 0.1453, 0.6948], ["P", "4a", 0.0937, 0.2769, 0.5152], ["P", "4a", 0.1607, 0.4667, 0.0806], ["P", "4a", 0.2401, 0.1945, 0.3104], ["S", "4a", 0.0232, 0.1841, 0.3052], ["S", "4a", 0.0355, 0.0413, 0.8666], ["S", "4a", 0.1058, 0.3193, 0.9259], ["S", "4a", 0.1192, 0.3146, 0.8266], ["S", "4a", 0.1317, 0.4918, 0.5191], ["S", "4a", 0.1495, 0.2533, 0.7383], ["S", "4a", 0.158, 0.1092, 0.6485], ["S", "4a", 0.1636, 0.2648, 0.0869], ["S", "4a", 0.1631, 0.2252, 0.4641], ["S", "4a", 0.1917, 0.1822, 0.5629], ["S", "4a", 0.2946, 0.3592, 0.2798], ["S", "4a", 0.3025, 0.2075, 0.3715], ["S", "4a", 0.3202, 0.0172, 0.291], ["S", "4a", 0.3576, 0.4617, 0.6004], ["S", "4a", 0.3622, 0.2535, 0.1708], ["S", "4a", 0.3828, 0.2475, 0.0242], ["S", "4a", 0.4858, 0.4722, 0.7227], ["S", "4a", 0.4959, 0.0384, 0.11]], "relaxed_in": "r²SCAN+rVV10", "starting_structure": "a measured one from the Crystallography Open Database"}, "values": {"electron_mass_mₑ": 2.5, "electron_masses_by_direction_mₑ": {"along b": 1.6, "along a": 1.8, "normal to the ab plane": "over 50"}, "electron_density_of_states_mass_mₑ": 4.8, "effective_density_of_conduction_states_at_300_K_per_cm3": 2.6e+20, "conduction_bottom_at": "zone-boundary point k = (0.5, 0.5, −0.5)", "distance_to_the_next_conduction_band_eV": 0.0, "hole_mass_mₑ": 11, "hole_masses_by_direction_mₑ": {"along b": 6.9, "along a": 8.2, "normal to the ab plane": "over 50"}, "hole_density_of_states_mass_mₑ": 6.8, "effective_density_of_valence_states_at_300_K_per_cm3": 4.5e+20, "valence_top_at": "zone-boundary point k = (0, 1, 0)", "distance_to_the_next_valence_band_eV": 0.0}, "ground_state": {"method": "r²SCAN+rVV10", "program": "dft", "energy_above_hull_meV_per_atom": 0, "magnetic_order": "none"}, "notes_on_the_results": {"notes": ["Electrons, whose edge lies at the zone-boundary point k = (0.5, 0.5, −0.5): 1.61 mₑ along b, 1.76 along a and over 630 normal to the ab plane, with a harmonic mean of 2.52. Their density-of-states mass, with all bands and valleys, is 4.80 mₑ. At the edge's own wavevector, the next band lies 0.09 eV higher. Among the states within 0.1 eV of the edge, that vertical distance falls to zero.", "Holes, whose edge lies at the zone-boundary point k = (0, 1, 0): 6.90 mₑ along b, 8.21 along a and 290 normal to the ab plane, with a harmonic mean of 11.1. Their density-of-states mass, with all bands and valleys, is 6.84 mₑ. At the edge's own wavevector, the next band lies 0.01 eV lower. Among the states within 0.1 eV of the edge, that vertical distance falls to zero."]}, "run_times": {"this_property": ["r²SCAN+rVV10 single point with band energies, 7 runs (56 atoms, 15 k-points): from 22 s (bands at 1 k-point) to 8.9 min (bands at 320 k-points) on 16 vCPUs (AMD EPYC), summing to 26 min.", "BoltzTraP2, band interpolation and Boltzmann transport (56 atoms, 16 bands, 349 irreducible k-points): 8 s on 4 vCPUs (Intel Xeon).", "Together these used 6.9 vCPU-hours."]}}